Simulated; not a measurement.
{"formula": "Cs4(O2)F3", "space_group": "C2/c", "property": "Bader charges", "method": {"name": "r²SCAN+rVV10, with Bader's analysis of the density", "program": "our DFT code", "known_error": "In our tests on over 100 crystals, our DFT code's and VASP's mean charges of an element differed by 0.01 e in the median, and by about 0.3 e at most, in perchlorates, where our DFT code's match a calculation with all the electrons."}, "notes": ["A Bader charge is not an oxidation state: in a salt it's usually smaller, and in an alloy it also counts how the atoms share the space.", "Our own script averages the atoms' charges, and gives any maximum of the density on a bond between two like atoms of a non-metal or metalloid to those atoms.", "The remaining notes are on the crystal's structure and ground state.", "Where the moments lie on non-metals, the gap in r²SCAN+rVV10 can be far narrower than a hybrid functional's.", "r²SCAN+rVV10 can choose the wrong magnetic order, or give one to a crystal that really has none."], "caution": "The crystal's structure or ground state is in some doubt; see the notes after the results.", "values": {"mean_charges_e": {"Cs": 0.88, "O": -0.44, "F": -0.88}, "mean_basin_volumes_Å3": {"Cs": 34.4, "O": 15.0, "F": 18.5}}, "structure": {"cell": {"a": 14.077, "b": 8.763, "c": 7.72, "beta": 110.39}, "sites": [["Cs", "8f", -0.0083, 0.259, -0.0095], ["Cs", "8f", 0.2743, 0.4397, 0.6949], ["O", "8f", 0.2004, 0.2458, 0.954], ["F", "4e", 0, 1.0099, 0.25], ["F", "8f", 0.1411, 0.3691, 0.3261]], "relaxed_in": "r²SCAN+rVV10", "starting_structure": "a calculated one from the Alexandria database"}, "ground_state": {"method": "r²SCAN+rVV10", "program": "our DFT code", "energy_above_hull_meV_per_atom": 58, "magnetic_order": "ferromagnetic", "kind_of_order_is_decided_in_this_method": false}, "notes_on_the_results": {"notes": ["The remaining notes are on the crystal's structure and ground state.", "The magnetic order is undecided, since the lowest states are too close to rank with confidence.", "The gap depends on the order: in r²SCAN+rVV10 and on the same k-points, another state, with opposed spins and no net moment, has a gap that is 0.08 eV wider."]}, "run_times": {"this_property": ["Our DFT code, r²SCAN+rVV10 single point with Bader charges (18 atoms, 96 k-points, spin-polarised): 62 s on 16 vCPUs (Intel Xeon)."]}}